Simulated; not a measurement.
{"formula": "Ba2Au", "space_group": "P-3m1", "property": "one free layer's structure and bands, and the energy to peel it off the crystal", "method": {"name": "r²SCAN+rVV10", "program": "dft", "known_error": "In our tests its exfoliation energies lay within the wide scatter of measurements for three crystals and 35% under the one measurement for a fourth, and of gapless layers only graphene has been compared, whose work function it put 0.3 eV too low."}, "notes": ["The layer's values leave out spin–orbit coupling.", "The layer was relaxed with about 14 Å of vacuum between its images, keeping its symmetry, and wasn't tested for distortions or unstable vibrations. Its cell is converged to about 0.3% by its stress, with any steps made between relaxations in fixed cells.", "The space group and the ground state are the bulk crystal's, as are the sizes of the errors in the later notes, though their warnings about the method hold for the layer too."], "caution": "Some of these results are doubtful; see the notes after them.", "values": {"exfoliation_energy_meV_per_Å2": 28.5, "exfoliation_energy_meV_per_atom": 183, "layer_band_gap_eV": 0.0, "layer_states_at_fermi_level_per_eV_per_atom": 0.52, "layer_work_function_eV": 2.65, "layer_magnetic_order": "none", "layer_thickness_between_outermost_nuclei_Å": 3.41, "layer_strain_when_freed_percent": 0.9, "layer_spacing_in_the_crystal_Å": 7.61, "shortest_contact_between_layers_Å": 4.9}, "structure": {"free_layer": {"layer_group_in_its_standard_setting": "p-3m1", "cell": {"a": 4.761, "b": 4.761, "gamma": 120.0}, "columns": ["element", "x", "y", "height_Å"], "atoms": [["Ba", 0.3333, 0.6667, -1.706], ["Ba", 0.6667, 0.3333, 1.706], ["Au", 0.0, 0.0, 0.0]], "relaxed_in": "r²SCAN+rVV10"}, "bulk_crystal": {"cell": {"a": 4.717, "c": 7.608}, "sites": [["Ba", "2d", "1/3", "2/3", 0.2321], ["Au", "1a", 0, 0, 0]], "relaxed_in": "r²SCAN+rVV10", "starting_structure": "a calculated one from the Alexandria database"}}, "ground_state": {"method": "r²SCAN+rVV10", "program": "dft", "energy_above_hull_meV_per_atom": 19, "magnetic_order": "none"}, "notes_on_the_results": {"notes": ["Those differ slightly, which adds to the error of any difference between the runs, and can by itself fail a check.", "The shortest contact between the crystal's layers is Ba–Ba, which may be partly a chemical bond, unlike those in the van der Waals crystals of our tests.", "The remaining notes are on the crystal's structure and ground state.", "Another structure of this formula, one built by analogy with a form of AuSn₂, in space group Pbca, lies 10 meV per atom below the crystal."]}, "run_times": {"this_property": ["r²SCAN+rVV10 single point, 4 runs (3 atoms, 1,296 k-points): 14 to 32 s each on 4 vCPUs (AMD EPYC), summing to 93 s.", "r²SCAN+rVV10 single point (3 atoms, 1,296 k-points): 17 s on 16 vCPUs (AMD EPYC).", "r²SCAN+rVV10 single point, 4 runs (3 atoms, 144 k-points, cell with vacuum): from 13 s to 38 s (spin-polarised) on 4 vCPUs (AMD EPYC), summing to 96 s.", "r²SCAN+rVV10 relaxation in a fixed cell, 3 runs (3 atoms, 144 k-points, cell with vacuum, 3 steps): 35 to 39 s each on 4 vCPUs (AMD EPYC), summing to 1.8 min.", "r²SCAN+rVV10 single point with band energies (3 atoms, 144 k-points, bands at 95 k-points, cell with vacuum): 24 s on 4 vCPUs (AMD EPYC).", "Together these used 26 vCPU-minutes."]}}